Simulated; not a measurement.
{"formula": "LaRhAu", "space_group": "Pmma", "property": "relaxed structure and formation energy", "method": {"name": "r²SCAN", "program": "dft", "known_error": "On alloys and other crystals with few anions or none in our tests, it missed measured formation enthalpies by 0.05 eV per atom and volumes by 1.5% on average. Its competing phases and elements may have used any of our builds. Put on one zero, their energies agreed within 0.13 meV per atom in nine of ten, but about one magnetic run in fifty ended in another state."}, "notes": ["A learned potential took the relaxation's first steps, and DFT finished it. No distortion of lower symmetry was looked for, except any that an order of spins or orbitals brings, so the crystal may be unstable against one.", "The values with spin–orbit coupling rest on a further run, with no atom moved. All the others leave it out.", "The hull is built from a list of measured and predicted phases of these elements, in the same method. Most of those were relaxed by a learned potential and then loosely by DFT, which in a few left the potential's cell as it was.", "In our tests the cohesive energies of 22 transition metals missed by 0.4 eV per atom on average, and a compound carries its elements' errors in proportion.", "The states at the Fermi level are averaged over about 0.1 eV.", "The formation energy is relative to double hcp La, fcc Rh and fcc Au.", "Our list of phases has no other structure of this formula, so none was compared."], "values": {"formation_energy_eV_per_atom": -0.721, "energy_above_hull_meV_per_atom": 87, "cohesive_energy_eV_per_atom": 4.99, "band_gap_eV": 0.0, "states_at_fermi_level_per_eV_per_atom": 0.58, "unenhanced_sommerfeld_coefficient_mJ_per_K2_per_mol_of_atoms": 1.38, "density_g_per_cm3": 10.31, "volume_Å3_per_atom": 23.55, "magnetic_order": "none", "formation_energy_with_spin_orbit_eV_per_atom": -0.726, "band_gap_with_spin_orbit_eV": 0.0, "states_at_fermi_level_with_spin_orbit_per_eV_per_atom": 0.58, "dimensions_of_bonding": 3, "is_polar": false, "nearest_neighbours_Å": {"Rh–Rh": 2.47, "Rh–Au": 2.65, "La–Rh": 3.1}, "neighbours": {"La": "6 Rh (2 at 3.10 and 4 at 3.19 Å), 6 Au (4 at 3.28 and 2 at 3.71 Å) and 2 La at 3.98 Å", "Rh": "2 Rh at 2.47 Å, 1 Au at 2.65 Å and 6 La (2 at 3.10 and 4 at 3.19 Å)", "Au": "1 Rh at 2.65 Å, 2 Au at 2.75 Å and 6 La (4 at 3.28 and 2 at 3.71 Å)"}, "lowest_mixture_of_other_formulas": [{"formula": "LaRh2", "space_group": "Fd-3m", "share_of_atoms": 0.5, "formation_energy_eV_per_atom": -0.731, "structure_is_from": "the Materials Project"}, {"formula": "LaAu2", "space_group": "P6/mmm", "share_of_atoms": 0.5, "formation_energy_eV_per_atom": -0.885, "structure_is_by_analogy": true}], "energy_above_that_mixture_meV_per_atom": 87}, "structure": {"cell": {"a": 4.346, "b": 3.983, "c": 8.162}, "sites": [["La", "2e", 0.25, 0, 0.2199], ["Rh", "2f", 0.25, 0.5, 0.9284], ["Au", "2f", 0.25, 0.5, 0.6036]], "relaxed_in": "r²SCAN", "before_relaxation": {"source": "a calculated one from the Alexandria database", "space_group": "Pmma", "cell": {"a": 4.726, "b": 3.914, "c": 7.707}, "sites": [["La", "2e", 0.25, 0, 0.2206], ["Rh", "2f", 0.25, 0.5, 0.94], ["Au", "2f", 0.25, 0.5, 0.5924]]}}, "notes_on_the_results": {"notes": ["No lower state came from starting with parallel or opposed spins."]}, "run_times": {"relaxation_and_ground_state": ["The learned potential PET-MAD, first guess at the structure, which DFT may not use (6 atoms): 21 s on 4 vCPUs (AMD EPYC).", "r²SCAN single point, 12 runs: from 12 s (6 atoms, 216 k-points, light settings) to 48 s (12 atoms, 120 k-points, spin-polarised, light settings) on 4 vCPUs (Intel Xeon), summing to 5.1 min.", "r²SCAN single point (12 atoms, 108 k-points, spin-polarised, light settings): 21 s on 16 vCPUs (Intel Xeon).", "r²SCAN relaxation (6 atoms, 280 k-points, 7 steps): 34 s on 4 vCPUs (Intel Xeon).", "r²SCAN single point with band energies (6 atoms, 320 k-points, bands at 282 k-points): 12 s on 16 vCPUs (Intel Xeon).", "r²SCAN single point with density of states (6 atoms, 128 k-points, 1,024-point k-mesh for the density of states): 18 s on 4 vCPUs (Intel Xeon).", "r²SCAN+SOC single point with density of states (6 atoms, 128 k-points, 1,024-point k-mesh for the density of states): 38 s on 16 vCPUs (Intel Xeon).", "Together these used 44 vCPU-minutes."]}}